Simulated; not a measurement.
{"material": "amorphous SiO₂/largely crystalline HfO₂ with an oxide layer of 50% La and 50% U", "family": "dipole layers between amorphous silica and largely crystalline hafnia", "design": {"dopant": "U", "codopant": "La", "share": 50}, "added_cations_1e14_per_cm2": {"La": 3.63, "U": 3.63}, "method": "Learned potentials made this structure. NEP89 quenched the two films, and PET-MAD relaxed them, and then, with every mass set to 25 u, melted the middle of the stack at 5000 K, held it at 3200 K for 4.5 ps, cooled it to 1400 K in 9 ps and then to 100 K, and relaxed it. r²SCAN at 500 eV (PAW, Γ point, dipole correction) then relaxed it for up to 12 steps, towards 0.12 eV/Å. Atoms tagged 0 stayed where the potentials put them, and those tagged 2 moved as one body. The undoped stacks' and crystalline oxides' values were calculated beforehand in the DFT code, with the same PAW files. A threshold shift is the vacuum step of a blank, which is the same stack with a layer of HfO₂, less this stack's.", "check_against_measurements": "This method missed its check: for six elements, differences between mean shifts were 0.32 V off, where 0.25 was allowed and predicting no change gives 0.44. That supports a large change's direction, and not its size. The other quantities are unchecked. No measured shift was compared for U.", "limits": "There is no silicon channel, gate metal or fixed charge, and the layer was put at the interface by hand. The potentials have no explicit long-range electrostatics. PET-MAD's energies favour large dipoles more than r²SCAN's do, so it probably exaggerates differences between layers. The slab's free faces can set its gap. The melt's height is fixed by an assumed volume for each oxide, which the added thickness mostly repeats.", "note": "This is one small glass. Its step scatters from glass to glass by 0.6 to 1.2 V, depending on the layer, so only the mean of many is a prediction. A state's shares are as the DFT code divides it among the atoms, and another division would give other shares.", "zero_of_the_shifts": "The blank only adds HfO₂ to HfO₂, which should shift nothing, yet its vacuum step lies 0.26 ± 0.05 V from that of the stack with no layer, for an unknown cause. So the zero of these shifts is unsure by about that much, and those from the blank were mostly more negative than the measured ones.", "threshold_shift_of_all_cells_V": {"mean": -0.339, "standard_error": 0.064, "cells": 125, "mean_from_the_stack_with_no_layer": -0.081}, "r2SCAN": {"vacuum_step_hafnia_less_silica_eV": -1.864, "slab_gap_eV": 1.861, "highest_filled_state_shares": {"O": 0.91, "Si": 0.02, "Hf": 0.0, "U": 0.05, "La": 0.01}, "lowest_empty_state_shares": {"O": 0.1, "Si": 0.0, "Hf": 0.01, "U": 0.89, "La": 0.0}, "threshold_shift_V": 1.096, "largest_force_left_eV_per_angstrom": 0.765, "dopants": {"La": {"effective_coordination_number": 5.38, "oxygen_bond_angstrom": 2.462, "share_of_its_oxygens_on_Si": 0.4, "share_of_its_oxygens_on_Hf": 0.25}, "U": {"effective_coordination_number": 4.87, "oxygen_bond_angstrom": 2.034, "share_of_its_oxygens_on_Si": 0.05, "share_of_its_oxygens_on_Hf": 0.64}}, "Si_O_Si_bridges": 44, "oxygens_on_one_Si": 8, "O_O_bonds": 0}, "structure_from_the_learned_potentials": {"cell_angstrom": [10.5, 10.5, 30.0], "elements": "O Si Si O O Si Si O O Si O O O O O O Si Si O O O O O Si O O O O O Si O O Si Si Si O O O O O Si O Si O O Si O Si O O O O O O Si Si Si O Si O Si O O O O O Si Si Si O O O O O Hf O O O O O Hf O Hf O Hf O O O O Hf O O O O O Hf O Hf Hf O Hf O O Hf Hf O O O O Hf O O Hf O O Hf Hf O Hf Hf O Hf Hf O O O Hf O O O O Hf O Hf O O Hf Hf O O O O O O O O O O U La O O O La La O O U U O O O O U O O La O O O", "tags": "10001001011011011111001100001111101001110010110010011001110010110010011122221221212122121122222112222121121211221221121211111121211221122211111111111111111111111111111111", "positions_angstrom": [[1.128, 2.395, 10.985], [0.858, 0.258, 6.633], [0.683, 7.931, 6.285], [0.767, 7.976, 7.916], [4.592, 0.795, 17.118], [5.648, 7.048, 6.54], [1.409, 3.101, 6.698], [1.39, 8.273, 12.729], [6.904, 7.275, 5.488], [7.942, 5.908, 14.99], [9.288, 4.927, 14.942], [8.52, 2.298, 8.161], [5.03, 2.679, 11.604], [4.794, 0.045, 11.079], [2.857, 6.079, 8.005], [7.122, 4.733, 17.543], [10.273, 4.724, 13.577], [4.795, 1.567, 10.483], [8.353, 7.581, 11.215], [1.801, 9.035, 10.296], [10.346, 3.455, 6.44], [1.143, 9.414, 5.751], [7.852, 6.92, 13.696], [9.291, 7.429, 9.888], [4.306, 6.373, 5.884], [8.108, 4.556, 6.939], [7.948, 8.412, 7.572], [8.141, 2.042, 5.688], [7.986, 2.24, 10.833], [7.373, 2.452, 9.365], [9.31, 5.258, 12.354], [2.617, 6.716, 10.808], [5.319, 6.555, 11.599], [8.178, 8.204, 5.952], [6.096, 9.595, 11.116], [1.36, 10.481, 8.156], [1.685, 6.778, 5.757], [3.366, 1.736, 9.756], [6.54, 9.28, 9.587], [0.186, 6.896, 10.564], [8.206, 0.493, 6.241], [6.148, 6.028, 7.688], [8.014, 1.332, 12.2], [6.993, 0.261, 7.336], [1.104, 5.517, 13.92], [1.444, 7.716, 11.23], [1.627, 2.932, 8.285], [8.802, 3.104, 6.764], [9.782, 8.974, 9.494], [5.395, 8.51, 7.269], [6.852, 3.969, 9.19], [0.093, 3.158, 13.327], [4.799, 6.104, 10.102], [9.749, 0.4, 6.755], [2.838, 5.842, 6.411], [2.186, 2.824, 9.802], [8.105, 6.334, 12.201], [6.712, 5.648, 11.718], [6.639, 9.308, 8.004], [1.596, 1.596, 6.065], [0.493, 1.851, 12.418], [2.412, 4.269, 6.125], [5.647, 8.17, 11.786], [5.991, 1.593, 9.344], [9.667, 7.594, 5.762], [8.064, 9.692, 5.246], [3.246, 5.798, 9.634], [0.899, 9.18, 9.006], [7.376, 5.182, 8.256], [8.507, 6.215, 9.02], [1.437, 0.811, 13.226], [2.819, 4.298, 10.054], [4.617, 6.507, 22.942], [4.287, 8.256, 24.753], [3.138, 10.007, 24.327], [7.095, 4.757, 24.707], [5.952, 10.009, 19.174], [9.54, 8.26, 24.75], [7.138, 10.01, 22.748], [8.557, 8.231, 20.919], [0.474, 1.257, 23.221], [10.251, 8.358, 17.178], [5.731, 4.756, 23.229], [2.067, 3.392, 15.977], [3.141, 3.006, 24.325], [1.843, 4.762, 24.703], [5.983, 1.214, 21.106], [7.144, 6.501, 22.746], [0.393, 2.865, 19.233], [7.43, 9.957, 20.595], [4.614, 3.007, 22.934], [4.613, 10.01, 22.943], [9.865, 6.51, 22.938], [1.842, 1.257, 24.693], [9.539, 4.762, 24.754], [9.701, 1.132, 18.728], [1.833, 0.137, 16.121], [8.394, 6.507, 24.33], [5.729, 1.259, 23.232], [9.537, 1.253, 24.749], [8.392, 3.008, 24.336], [1.691, 7.512, 18.656], [1.889, 3.011, 22.741], [2.034, 2.742, 20.417], [4.64, 1.177, 19.293], [7.144, 3.007, 22.749], [8.717, 2.88, 18.014], [9.865, 3.011, 22.945], [0.142, 6.062, 20.132], [2.003, 10.036, 20.63], [9.858, 10.007, 22.932], [7.098, 8.257, 24.699], [10.002, 8.085, 19.403], [1.889, 10.004, 22.74], [1.893, 6.506, 22.741], [7.02, 2.966, 20.64], [7.206, 6.563, 20.586], [4.283, 1.261, 24.753], [4.74, 8.396, 19.29], [3.141, 6.506, 24.328], [6.053, 8.256, 21.055], [1.21, 9.602, 14.243], [2.044, 6.594, 20.537], [2.435, 4.668, 20.688], [8.546, 4.389, 20.453], [0.77, 1.161, 21.112], [0.48, 4.761, 23.226], [3.358, 8.156, 20.739], [1.846, 8.259, 24.697], [0.759, 8.363, 21.079], [0.122, 5.192, 17.359], [8.392, 10.006, 24.329], [7.095, 1.261, 24.708], [2.219, 9.066, 17.386], [3.035, 2.324, 18.601], [4.285, 4.753, 24.748], [0.478, 8.26, 23.222], [5.727, 8.258, 23.229], [7.246, 10.398, 11.929], [8.39, 1.332, 20.27], [6.135, 4.792, 21.127], [6.969, 9.662, 15.761], [3.499, 5.076, 18.126], [7.75, 7.026, 16.145], [9.857, 9.325, 14.708], [9.126, 0.7, 16.806], [3.287, 9.978, 18.976], [7.449, 2.091, 13.533], [9.599, 4.671, 18.811], [7.635, 2.651, 15.855], [3.907, 1.96, 14.485], [4.412, 5.896, 15.826], [9.607, 1.012, 12.279], [4.959, 7.769, 15.045], [5.106, 3.803, 13.477], [8.517, 6.646, 18.956], [5.738, 6.624, 19.107], [8.626, 9.123, 16.406], [5.278, 4.873, 17.717], [6.813, 4.767, 14.848], [2.372, 8.223, 15.424], [8.648, 9.661, 18.864], [3.329, 1.189, 20.863], [3.278, 1.976, 16.327], [4.552, 6.178, 12.976], [5.736, 2.903, 19.111], [1.986, 5.807, 15.953], [0.724, 10.085, 18.958], [5.212, 3.256, 16.377], [4.148, 8.259, 17.341]]}, "structure_after_r2SCAN": {"cell_angstrom": [10.5, 10.5, 30.0], "elements": "O Si Si O O Si Si O O Si O O O O O O Si Si O O O O O Si O O O O O Si O O Si Si Si O O O O O Si O Si O O Si O Si O O O O O O Si Si Si O Si O Si O O O O O Si Si Si O O O O O Hf O O O O O Hf O Hf O Hf O O O O Hf O O O O O Hf O Hf Hf O Hf O O Hf Hf O O O O Hf O O Hf O O Hf Hf O Hf Hf O Hf Hf O O O Hf O O O O Hf O Hf O O Hf Hf O O O O O O O O O O U La O O O La La O O U U O O O O U O O La O O O", "tags": "10001001011011011111001100001111101001110010110010011001110010110010011122221221212122121122222112222121121211221221121211111121211221122211111111111111111111111111111111", "positions_angstrom": [[1.221, 2.41, 10.952], [0.858, 0.258, 6.633], [0.683, 7.931, 6.285], [0.767, 7.976, 7.916], [5.248, 0.408, 16.692], [5.648, 7.048, 6.54], [1.409, 3.101, 6.698], [1.423, 8.087, 12.566], [6.904, 7.275, 5.488], [8.136, 5.706, 14.829], [9.689, 5.189, 14.738], [8.52, 2.298, 8.161], [5.011, 2.592, 11.567], [4.852, -0.04, 11.098], [2.857, 6.079, 8.005], [7.604, 4.081, 17.162], [10.424, 4.627, 13.322], [4.815, 1.471, 10.456], [8.442, 7.547, 11.174], [1.886, 8.907, 10.208], [10.346, 3.455, 6.44], [1.143, 9.414, 5.751], [7.886, 6.771, 13.565], [9.326, 7.416, 9.811], [4.306, 6.373, 5.884], [8.108, 4.556, 6.939], [7.948, 8.412, 7.572], [8.141, 2.042, 5.688], [8.0, 2.174, 10.827], [7.378, 2.446, 9.363], [9.385, 5.138, 12.157], [2.652, 6.526, 10.771], [5.414, 6.437, 11.478], [8.178, 8.204, 5.952], [6.138, 9.492, 11.102], [1.36, 10.481, 8.156], [1.685, 6.778, 5.757], [3.391, 1.599, 9.706], [6.541, 9.191, 9.576], [0.227, 6.799, 10.382], [8.206, 0.493, 6.241], [6.148, 6.028, 7.688], [8.148, 1.151, 12.096], [6.993, 0.261, 7.336], [1.416, 5.215, 13.406], [1.492, 7.558, 11.073], [1.627, 2.932, 8.285], [8.802, 3.104, 6.764], [9.804, 8.989, 9.511], [5.395, 8.51, 7.269], [6.852, 3.969, 9.19], [0.012, 2.985, 13.274], [4.861, 6.111, 9.989], [9.749, 0.4, 6.755], [2.838, 5.842, 6.411], [2.275, 2.758, 9.748], [8.195, 6.23, 12.057], [6.816, 5.576, 11.529], [6.639, 9.308, 8.004], [1.596, 1.596, 6.065], [0.569, 1.759, 12.317], [2.412, 4.269, 6.125], [5.7, 8.057, 11.797], [6.02, 1.549, 9.338], [9.667, 7.594, 5.762], [8.064, 9.692, 5.246], [3.325, 5.712, 9.562], [0.899, 9.18, 9.006], [7.376, 5.182, 8.256], [8.513, 6.214, 8.977], [1.576, 0.744, 13.09], [3.039, 4.177, 9.936], [5.146, 5.819, 22.368], [4.816, 7.568, 24.179], [3.667, 9.319, 23.753], [7.625, 4.069, 24.133], [6.504, 9.4, 18.637], [10.069, 7.572, 24.176], [7.667, 9.322, 22.174], [9.106, 7.505, 20.39], [1.004, 0.569, 22.647], [10.572, 7.755, 16.643], [6.26, 4.068, 22.655], [2.961, 3.192, 15.208], [3.67, 2.318, 23.751], [2.372, 4.074, 24.129], [6.5, 0.598, 20.517], [7.673, 5.813, 22.172], [0.859, 2.289, 18.767], [7.94, 9.246, 20.11], [5.143, 2.319, 22.36], [5.142, 9.322, 22.369], [10.394, 5.822, 22.363], [2.371, 0.569, 24.119], [10.068, 4.074, 24.18], [10.269, 0.505, 18.61], [2.272, -0.232, 15.817], [8.923, 5.819, 23.756], [6.258, 0.571, 22.658], [10.066, 0.565, 24.175], [8.922, 2.32, 23.761], [2.098, 6.917, 17.97], [2.418, 2.323, 22.167], [2.54, 2.1, 19.926], [5.182, 0.582, 18.81], [7.674, 2.32, 22.175], [8.871, 2.158, 18.246], [10.394, 2.323, 22.371], [0.766, 5.374, 19.466], [2.557, 9.343, 20.095], [10.388, 9.319, 22.358], [7.627, 7.569, 24.125], [10.575, 7.41, 18.843], [2.418, 9.316, 22.166], [2.422, 5.819, 22.167], [7.614, 2.33, 20.002], [7.812, 5.874, 20.062], [4.812, 0.574, 24.179], [5.3, 7.798, 18.749], [3.67, 5.818, 23.754], [6.566, 7.587, 20.522], [1.506, 9.454, 13.982], [2.687, 5.864, 19.823], [2.899, 3.968, 20.307], [9.057, 3.984, 20.073], [1.229, 0.47, 20.484], [1.009, 4.073, 22.652], [3.883, 7.511, 20.126], [2.375, 7.571, 24.123], [1.335, 7.653, 20.495], [0.615, 4.213, 16.825], [8.921, 9.318, 23.755], [7.624, 0.573, 24.134], [2.706, 8.572, 16.927], [3.516, 1.83, 18.086], [4.814, 4.065, 24.174], [1.008, 7.573, 22.648], [6.256, 7.57, 22.655], [7.35, 10.236, 11.864], [8.993, 0.521, 20.143], [6.627, 4.135, 20.518], [7.442, 9.63, 15.482], [4.074, 5.037, 18.191], [7.769, 6.804, 15.974], [10.152, 9.212, 14.46], [9.595, 0.29, 16.645], [3.84, 9.423, 18.474], [7.615, 1.781, 13.497], [10.048, 4.023, 18.338], [7.64, 1.701, 15.778], [4.44, 1.171, 14.215], [4.754, 5.416, 15.593], [9.744, 0.84, 12.068], [5.367, 7.446, 14.64], [5.262, 3.619, 13.489], [9.115, 5.972, 18.361], [6.474, 6.137, 18.485], [9.001, 8.779, 16.121], [5.739, 4.487, 17.293], [7.168, 4.462, 14.624], [2.741, 7.881, 14.995], [9.189, 9.03, 18.439], [3.818, 0.572, 20.357], [3.73, 1.516, 15.924], [4.682, 5.973, 12.847], [6.173, 2.331, 18.584], [2.244, 5.446, 15.459], [1.251, 9.397, 18.454], [5.537, 2.867, 15.962], [4.65, 7.79, 16.837]]}, "run_times": ["melt and quench of 2 cells with the learned potential PET-MAD, 64 runs (170 atoms): 2,102 to 7,234 s each on 4 vCPUs (AMD EPYC, Intel Xeon).", "r²SCAN relaxation, 128 runs (170 atoms): 391 to 4,549 s each on 16 vCPUs (AMD EPYC, Intel Xeon).", "HSE06 single point, 4 runs (170 atoms): 601 to 2,364 s each on 16 vCPUs (AMD EPYC, Intel Xeon)."]}